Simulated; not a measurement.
{"step": "SiFI* → SiI* + F*", "face": "CoSi₂(110)", "about": "Part of a network of reactions for the thermal atomic layer deposition of CoSi2 on itself. The slab was cut from the crystal at rev-vdW-DF2's lattice (a = 5.349 Å), and is 7.6 Å thick, with its lowest 60% of atoms held and Co and Si outermost. In rev-vdW-DF2 its surface energy is 16% above that of the lowest face that was tried, (111), at chemical potentials midway between those of the film's equilibria with its two neighbouring solids. In rev-vdW-DF2's tests of this slab with Cl, CO and an adatom, a finer k-mesh than the energies' moved an energy of adsorption by up to 0.03 eV (1.8%), a wider cell (where the site was the same) by 0.02 eV (1.3%), and more held layers by 0.03 eV (1.8%), where the percentages are of those energies' mean size.", "method": "Plane-wave PAW DFT in our DFT code. rev-vdW-DF2 made the structures and vibrations, from starts that learned potentials proposed, and r²SCAN+rVV10, optB88-vdW and RPBE are single points on those structures. optB88-vdW is close kin to rev-vdW-DF2, so their agreement shows little, and RPBE has no dispersion, so it binds large fragments too weakly. A star marks what is adsorbed. Each fragment is alone in its cell on a clean face, where a film that grows is crowded and rough. Energies are electronic, with no zero-point energy unless they say so. The slab is Co30Si60, with its lowest 54 atoms held, in a cell of 1.21 nm² by 25 Å, with a dipole correction. Its k-mesh is 2×2 shifted for structures and 3×3 shifted for energies, which are extrapolated from a Gaussian smearing of 0.2 eV. Each energy had a search for lower electronic states. rev-vdW-DF2's also tested for a magnet, and the other methods have spin only where it found one. Wavenumbers are with the slab held still, so by the reduced mass the stretch of a bond to one of its atoms is too low, by up to about half where that atom is much the lighter. Reactants and products are each at their lowest found, and apart, from runs that aren't among those timed here. Atoms count as bonded within 1.22 times the sum of their covalent radii plus 0.1 Å, and hollows of different stacking aren't told apart.", "search": "The learned potential PET-MAD began 18 scans and 40 guesses with the bonds half made, and refined the lowest, which it also tried at 24 other places. Another learned potential climbed from 32 copies of the lowest tops. DFT tried 4 of the lowest paths, and a lower one may exist. Moves between sites and conformers are taken to be faster than the step. One calculator jumped between all these structures, which is the likely cause of any warning on its trajectory's energy.", "known_errors": ["Against 15 barriers of small molecules on Ru, Rh, Ir and NiAl, derived from measurements (three are those of functionals that match molecular beams, one of them RPBE), the mean absolute error was 0.41 eV (46% of the mean size) in rev-vdW-DF2, 0.50 (55%) in r²SCAN+rVV10, 0.35 (39%) in optB88-vdW and 0.16 (18%) in RPBE. On average rev-vdW-DF2 put the 7 from the gas 0.56 eV (77%) too low, the 5 splittings on the surface 0.29 eV (31%) too low and the 3 recombinations 0.28 eV (22%) too high. In rev-vdW-DF2, 29 differences between them of over 0.2 eV (0.87 on average) were 58% off, and 86% had the right sign. So rev-vdW-DF2 missed our pass mark (0.2 eV and 25%, with differences under 50% off and 85% right in sign). RPBE met it. Trends between faces are barely tested. No measured case had a halogen, a precursor or a large ligand, or was on Mo or a silicide.", "A random 162 steps were searched again on PET-MAD alone, about three times as hard and from another seed. In rev-vdW-DF2 its top was over 0.1 eV lower (about 14% of a typical barrier) in 24, and that much higher in 11. Only 10 of the lower ones were converged saddles that lead to the products, and those were at most 0.5 eV lower.", "As a test of the program alone, VASP made r²SCAN+rVV10 single points on the same structures for 1099 steps of smaller fragments without spin. Its barriers differed from our DFT code's by a mean 0.004 eV (0.6% of their mean size), and by at most 0.03."], "outcome": "The top is a saddle that was converged on DFT's forces, with a negative curvature along its mode. DFT relaxations from its two sides gave the structures before and after it. Those could stop at 0.05 eV/Å, so either may be a shelf and no true minimum.", "top_above_the_reactants_eV": {"rev-vdW-DF2": 0.83, "r²SCAN+rVV10": 0.9, "optB88-vdW": 0.83, "RPBE": 0.74, "range": "0.16 eV, 19% of their mean size (0.07 eV without RPBE)"}, "reaction_energy_eV": {"rev-vdW-DF2": -0.1, "r²SCAN+rVV10": -0.25, "optB88-vdW": -0.03, "RPBE": -0.26, "range": "0.23 eV, 144% of their mean size (0.22 eV without RPBE)", "signs": "too near zero to tell"}, "rates": {"about": "By transition-state theory, at kT/h over the highest in free energy of the top and the two sides, with no tunnelling, diffusion or count of equivalent paths. Where two fragments meet, a constant is per site, and is to be multiplied by both coverages. The adsorbate's atoms vibrate harmonically on a rigid slab, with imaginary modes and those under 50 cm⁻¹ raised to that, which understates the entropy of what is loosely bound.", "°C": [200, 300, 400], "forward": {"rev-vdW-DF2_zero_point_change_to_the_top_eV": -0.03, "rev-vdW-DF2_prefactor_over_the_top_at_300_°C_per_s": "2.7e+12", "log10_rate_constant_per_s": {"rev-vdW-DF2": [3.9, 5.4, 6.5], "r²SCAN+rVV10": [3.1, 4.8, 5.9], "optB88-vdW": [3.9, 5.4, 6.5], "RPBE": [4.9, 6.2, 7.2], "range": [1.8, 1.4, 1.3], "range_without_RPBE": [0.8, 0.6, 0.6]}}, "backward": {"rev-vdW-DF2_zero_point_change_to_the_top_eV": -0.02, "rev-vdW-DF2_prefactor_over_the_top_at_300_°C_per_s": "3.2e+12", "log10_rate_constant_per_s": {"rev-vdW-DF2": [2.8, 4.5, 5.7], "r²SCAN+rVV10": [0.4, 2.6, 4.1], "optB88-vdW": [3.6, 5.2, 6.3], "RPBE": [2.0, 3.9, 5.2], "range": [3.2, 2.6, 2.2], "range_without_RPBE": [3.2, 2.6, 2.2]}}}, "in_rev-vdW-DF2": {"apart": {"SiFI*": "Si to 1 Co and 1 Si; I to 1 Co", "F*": "F to 1 Si", "SiI*": "Si to 2 Co and 4 Si"}, "along_the_path": {"before": {"eV_against_the_top_on_the_structures_mesh": -0.63, "parting_F1–Si2_Å": 1.62, "bonded": "Si to 1 Co and 1 Si"}, "top": {"eV_against_the_top_on_the_structures_mesh": 0.0, "parting_F1–Si2_Å": 1.94, "bonded": "F to 1 Si; Si to 1 Co and 3 Si"}, "after": {"eV_against_the_top_on_the_structures_mesh": -0.29, "parting_F1–Si2_Å": 2.98, "bonded": "F to 1 Si; Si to 1 Co and 3 Si"}}, "at_the_top": {"bonds_to_the_slab_Å": {"F1–Si(s)": [1.93], "Si2–Co(s)": [2.35], "Si2–Si(s)": [2.49, 2.54, 2.88]}, "own_bonds_Å": {"F1–Si2": 1.94, "Si2–I3": 2.46}, "bader_charge_e": -0.44, "bader_charges_e": {"F1": -0.9, "Si2": 0.89, "I3": -0.43}, "work_function_eV": {"clean": 5.09, "with_it": 5.08}, "d_band_centre_of_the_bonded_atoms_when_clean_eV": -1.17, "largest_move_of_a_slab_atom_Å": 0.3, "wavenumbers_cm-1": "141i 25 42 90 155 181 213 337 407", "structure_Å": "F1 0.00 0.00 1.56; Si2 0.58 1.84 1.37; I3 0.72 2.29 3.79; Si(s) -0.59 -0.84 -0.07; Co(s) 2.53 2.24 0.12; Si(s) -1.43 2.78 0.13; Si(s) 0.86 3.81 -0.11; Si(s) 2.25 0.04 -0.14"}}, "run_times": ["a search for a fragment's poses with the learned potential PET-MAD (93 atoms): 563 s on 16 vCPUs (Intel Xeon).", "a search for a step's saddles with the learned potential PET-MAD (93 atoms): 1,210 s on 16 vCPUs (Intel Xeon).", "rev-vdW-DF2 search for a saddle and its ends in our DFT code, with the learned potential PET-MAD choosing the steps, 2 runs (93 atoms): 734 to 953 s each on 16 vCPUs (AMD EPYC).", "rev-vdW-DF2 relaxation of a slab in our DFT code (90 atoms): 25 s on 16 vCPUs (AMD EPYC).", "rev-vdW-DF2 single point on a slab in our DFT code, with a search for lower electronic states, 3 runs (90 to 93 atoms): 59 to 470 s each on 16 vCPUs (AMD EPYC, Intel Xeon).", "r²SCAN+rVV10 single point on a slab in our DFT code, with a search for lower electronic states, 2 runs (90 to 93 atoms): 132 to 168 s each on 16 vCPUs (AMD EPYC, Intel Xeon).", "optB88-vdW single point on a slab in our DFT code, with a search for lower electronic states, 2 runs (90 to 93 atoms): 154 to 175 s each on 16 vCPUs (Intel Xeon).", "RPBE single point on a slab in our DFT code, with a search for lower electronic states, 2 runs (90 to 93 atoms): 38 to 111 s each on 16 vCPUs (AMD EPYC, Intel Xeon).", "searches for saddles and their ends with a learned potential, and not DFT (93 atoms): 21 s on one shared H100.", "rev-vdW-DF2 force constants of an adsorbate by finite differences in our DFT code (93 atoms): 688 s on 16 vCPUs (Intel Xeon)."]}